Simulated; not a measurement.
{"formula": "MoPt2Au", "space_group": "P4/mmm", "property": "relaxed structure and formation energy", "method": {"name": "r²SCAN", "program": "dft", "known_error": "On alloys and other crystals with few anions or none in our tests, it missed measured formation enthalpies by 0.05 eV per atom and volumes by 1.5% on average. Its competing phases and elements may have used any of our builds. Put on one zero, their energies agreed within 0.13 meV per atom in nine of ten, but about one magnetic run in fifty ended in another state."}, "notes": ["A learned potential took the relaxation's first steps, and DFT finished it. No distortion of lower symmetry was looked for, except any that an order of spins or orbitals brings, so the crystal may be unstable against one.", "The values with spin–orbit coupling rest on a further run, with no atom moved. All the others leave it out.", "The hull is built from a list of measured and predicted phases of these elements, in the same method. Most of those were relaxed by a learned potential and then loosely by DFT, which in a few left the potential's cell as it was.", "In our tests the cohesive energies of 22 transition metals missed by 0.4 eV per atom on average, and a compound carries its elements' errors in proportion.", "The states at the Fermi level are averaged over about 0.1 eV.", "The formation energy is relative to bcc Mo, fcc Pt and fcc Au.", "Our list of phases has no other structure of this formula, so none was compared."], "structure": {"cell": {"a": 2.799, "c": 8.066}, "sites": [["Mo", "1a", 0, 0, 0], ["Pt", "2h", 0.5, 0.5, 0.2316], ["Au", "1b", 0, 0, 0.5]], "relaxed_in": "r²SCAN", "before_relaxation": {"source": "a calculated one from the Alexandria database", "space_group": "P4/mmm", "cell": {"a": 2.834, "c": 8.07}, "sites": [["Mo", "1a", 0, 0, 0], ["Pt", "2h", 0.5, 0.5, 0.2312], ["Au", "1b", 0, 0, 0.5]]}}, "values": {"formation_energy_eV_per_atom": -0.239, "energy_above_hull_meV_per_atom": 51, "cohesive_energy_eV_per_atom": 5.34, "band_gap_eV": 0.0, "states_at_fermi_level_per_eV_per_atom": 0.64, "unenhanced_sommerfeld_coefficient_mJ_per_K2_per_mol_of_atoms": 1.52, "density_g_per_cm3": 17.95, "volume_Å3_per_atom": 15.8, "magnetic_order": "none", "formation_energy_with_spin_orbit_eV_per_atom": -0.23, "band_gap_with_spin_orbit_eV": 0.0, "states_at_fermi_level_with_spin_orbit_per_eV_per_atom": 0.61, "dimensions_of_bonding": 3, "is_polar": false, "nearest_neighbours_Å": {"Mo–Pt": 2.72, "Au–Au": 2.8}, "neighbours": {"Mo": "8 Pt at 2.72 Å and 4 Mo at 2.80 Å [cuboctahedron]", "Pt": "4 Mo at 2.72 Å, 4 Pt at 2.80 Å and 4 Au at 2.93 Å [cuboctahedron]", "Au": "4 Au at 2.80 Å and 8 Pt at 2.93 Å [cuboctahedron]"}, "lowest_mixture_of_other_formulas": [{"formula": "MoPt2", "space_group": "Immm", "share_of_atoms": 0.75, "formation_energy_eV_per_atom": -0.387, "structure_is_from": "the Materials Project"}, {"formula": "Au", "share_of_atoms": 0.25}], "energy_above_that_mixture_meV_per_atom": 51}, "notes_on_the_results": {"notes": ["No lower state came from starting with parallel or opposed spins."]}, "run_times": {"relaxation_and_ground_state": ["The learned potential PET-MAD, first guess at the structure, which DFT may not use (4 atoms): 13 s on 4 vCPUs (Intel Xeon).", "r²SCAN single point, 12 runs: from 6 s (4 atoms, 128 k-points, spin-polarised) to 23 s (8 atoms, 400 k-points, spin-polarised, light settings) on 4 vCPUs (AMD EPYC), summing to 2.1 min.", "r²SCAN relaxation (4 atoms, 588 k-points, 6 steps): 11 s on 4 vCPUs (AMD EPYC).", "r²SCAN relaxation (4 atoms, 3,380 k-points, 6 steps): 14 s on 16 vCPUs (AMD EPYC).", "r²SCAN single point with band energies (4 atoms, 726 k-points, bands at 313 k-points): 12 s on 4 vCPUs (AMD EPYC).", "r²SCAN single point with density of states (4 atoms, 2,250 k-points): 15 s on 4 vCPUs (AMD EPYC).", "r²SCAN+SOC single point with density of states (4 atoms, 2,250 k-points): 14 s on 16 vCPUs (AMD EPYC).", "Together these used 19 vCPU-minutes."]}}